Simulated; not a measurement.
{"formula": "Sr3Co2TaO9", "space_group": "C2", "property": "phonon spectrum", "method": {"name": "harmonic phonons by finite displacements in r²SCAN+U", "program": "Our DFT code for the forces and phonopy 4.13 for the interpolation, with our own scripts for the force constants and sums", "known_error": "In our tests of r²SCAN, 11 of 136 crystals with a measured structure had an imaginary mode, and in 7 crystals whose lowest mode was at 20i to 73i cm⁻¹, VASP's lay within 9 cm⁻¹ of it."}, "notes": ["The force constants are from frozen waves at 6 distinct wavevectors, on a superlattice that is at least 11 Å across.", "The LO–TO splitting is from Born charges and ε∞ found by perturbation theory in our DFT code with PBEsol+U, on the crystal as relaxed in PBEsol+U, with a U of 3.32 eV on Co, so the longitudinal modes and the highest frequency are less sure than the rest.", "The optical frequencies at Γ are without the shift of the longitudinal modes.", "The zone's boundary is listed only where a wave doubles the cell.", "The dispersion's lines are in the reciprocal axes of the conventional cell, and run from Γ up to the wave that doubles the primitive cell. A point with * is interpolated, which is least sure for the lowest branches, and can make a real mode imaginary. At ζ = 0 the longitudinal modes have their shift for that direction.", "A negative frequency is an imaginary one.", "Wavevectors q are in the reciprocal axes of the conventional cell.", "The values leave out spin–orbit coupling.", "The remaining notes are on the crystal's structure and ground state.", "In our tests on oxides, the gap in r²SCAN with a U missed measured ones by 0.5 eV on average, and was about as often too wide as too narrow.", "r²SCAN+U can choose the wrong magnetic order, or give one to a crystal that really has none.", "With a U, an order of the d orbitals can distort a crystal far more than it really does."], "caution": "Some of these results are doubtful; see the notes after them.", "values": {"has_imaginary_modes": true, "most_imaginary_frequency_cm-1": -185, "most_imaginary_at": "q = (1, 0, 0)", "highest_frequency_cm-1": 849, "optical_frequencies_at_gamma_cm-1": [88, 91, 97, 106, 109, 114, 119, 121, 127, 130, 131, 133, 141, 157, 157, 202, 213, 243, 244, 250, 254, 261, 267, 268, 281, 294, 296, 343, 357, 372, 400, 403, 417, 435, 527, 536, 579, 611, 618, 630, 670, 848], "highest_longitudinal_frequency_at_gamma_cm-1": 849, "frequencies_at_zone_boundary_cm-1": {"q = (1, 0, 0)": [-185, 19, 81, 84, 97, 103, 108, 108, 111, 120, 121, 145, 158, 172, 182, 186, 192, 198, 212, 214, 230, 235, 242, 256, 271, 283, 304, 311, 328, 332, 342, 355, 355, 374, 420, 440, 441, 505, 550, 554, 619, 625, 663, 733, 831], "q = (1, 0, 1/2)": [-69, 86, 87, 95, 98, 100, 108, 115, 118, 130, 136, 137, 162, 163, 166, 181, 188, 204, 215, 239, 241, 242, 252, 253, 265, 272, 281, 312, 312, 330, 357, 366, 367, 390, 408, 429, 442, 507, 537, 577, 608, 638, 658, 712, 834], "q = (0, 0, 1/2)": [-61, -57, -44, 65, 72, 82, 87, 110, 114, 132, 132, 137, 138, 144, 147, 166, 167, 184, 191, 204, 216, 243, 248, 263, 277, 279, 292, 297, 309, 315, 326, 374, 404, 409, 413, 415, 452, 534, 544, 588, 627, 633, 637, 725, 848], "q = (1/2, 1/2, 0)": [24, 78, 86, 91, 98, 103, 108, 113, 117, 126, 136, 145, 160, 166, 174, 184, 197, 208, 212, 233, 238, 248, 264, 268, 273, 295, 299, 317, 322, 331, 342, 359, 365, 372, 427, 435, 448, 498, 552, 587, 613, 629, 684, 702, 831], "q = (1/2, 1/2, 1/2)": [75, 84, 88, 98, 101, 103, 108, 120, 122, 128, 137, 146, 150, 157, 177, 188, 193, 197, 213, 238, 247, 258, 265, 268, 280, 282, 287, 302, 309, 324, 351, 359, 368, 378, 417, 425, 437, 516, 567, 574, 608, 624, 652, 728, 832]}, "dispersion_cm-1": {"(ζ, 0, 0)": {"ζ = 0": [0, 0, 0, 88, 91, 100, 109, 110, 114, 119, 121, 128, 131, 133, 139, 141, 157, 157, 213, 218, 243, 247, 254, 256, 263, 268, 281, 282, 294, 306, 357, 365, 395, 400, 416, 435, 450, 527, 537, 599, 611, 630, 662, 685, 848], "ζ = 1/2*": [-36, 45, 62, 88, 91, 100, 105, 111, 118, 120, 121, 135, 143, 145, 153, 165, 174, 187, 188, 219, 226, 241, 257, 263, 270, 272, 282, 297, 307, 316, 347, 358, 376, 396, 427, 435, 439, 508, 544, 560, 612, 645, 665, 710, 841], "ζ = 1": [-185, 19, 81, 84, 97, 103, 108, 108, 111, 120, 121, 145, 158, 172, 182, 186, 192, 198, 212, 214, 230, 235, 242, 256, 271, 283, 304, 311, 328, 332, 342, 355, 355, 374, 420, 440, 441, 505, 550, 554, 619, 625, 663, 733, 831]}, "(0, ζ, 0)": {"ζ = 0": [0, 0, 0, 88, 92, 97, 105, 113, 115, 119, 126, 127, 130, 133, 137, 141, 157, 160, 202, 232, 244, 250, 253, 261, 263, 267, 279, 285, 296, 343, 356, 372, 377, 400, 403, 417, 435, 533, 536, 579, 618, 627, 670, 685, 849], "ζ = 1/2*": [64, 81, 85, 97, 98, 104, 111, 114, 122, 123, 135, 143, 151, 153, 163, 195, 202, 205, 218, 234, 237, 256, 262, 267, 285, 292, 303, 305, 315, 338, 347, 349, 357, 385, 410, 437, 441, 499, 563, 586, 605, 616, 684, 715, 833], "ζ = 1": [-185, 19, 81, 84, 97, 103, 108, 108, 111, 120, 121, 145, 158, 172, 182, 186, 192, 198, 212, 214, 230, 235, 242, 256, 271, 283, 304, 311, 328, 332, 342, 355, 355, 374, 420, 440, 441, 505, 550, 554, 619, 625, 663, 733, 831]}, "(0, 0, ζ)": {"ζ = 0": [0, 0, 0, 88, 91, 97, 106, 109, 114, 119, 121, 128, 130, 131, 133, 154, 157, 159, 203, 213, 243, 245, 253, 254, 262, 268, 273, 281, 294, 334, 357, 363, 399, 400, 417, 429, 435, 527, 559, 598, 611, 630, 633, 712, 848], "ζ = 1/4*": [23, 32, 37, 50, 60, 78, 97, 101, 110, 121, 130, 131, 135, 139, 154, 160, 163, 166, 197, 218, 231, 242, 247, 255, 268, 277, 279, 288, 299, 335, 345, 360, 403, 406, 414, 422, 445, 530, 552, 591, 623, 629, 637, 718, 848], "ζ = 1/2": [-61, -57, -44, 65, 72, 82, 87, 110, 114, 132, 132, 137, 138, 144, 147, 166, 167, 184, 191, 204, 216, 243, 248, 263, 277, 279, 292, 297, 309, 315, 326, 374, 404, 409, 413, 415, 452, 534, 544, 588, 627, 633, 637, 725, 848]}}, "density_of_states": {"bin_width_cm-1": 50, "percent_of_modes": [1, 10, 17, 10, 10, 12, 9, 6, 7, 0, 3, 3, 5, 2, 2, 0, 2], "percent_imaginary": 0.6}, "mean_frequency_cm-1": null, "zero_point_energy_meV_per_atom": null, "vibrational_entropy_J_per_K_mol_atoms": null, "isochoric_heat_capacity_J_per_K_mol_atoms": null}, "structure": {"cell": {"a": 9.61, "b": 5.558, "c": 6.805, "beta": 90.55}, "sites": [["Sr", "2a", 0, 0, 0], ["Sr", "4c", 0.1655, 0.5024, 0.3239], ["Co", "4c", 0.1665, 0.5038, 0.8384], ["Ta", "2b", 0, 0.0072, 0.5], ["O", "2a", 0, 0.4853, 0], ["O", "4c", 0.082, 0.7702, 0.6728], ["O", "4c", 0.0845, 0.2717, 0.6658], ["O", "4c", 0.1673, 0.0115, 0.3359], ["O", "4c", 0.2496, 0.2043, 0.9936]], "relaxed_in": "r²SCAN+U (U = 2.3 eV on Co)", "starting_structure": "a calculated one from the Alexandria database"}, "ground_state": {"method": "r²SCAN+U", "program": "our DFT code", "energy_above_hull_meV_per_atom": 34, "magnetic_order": "antiferromagnetic"}, "notes_on_the_results": {"notes": ["There are imaginary modes at 3 of the 6 wavevectors that were calculated. The lowest calculated mode is 185i cm⁻¹ at the zone-boundary point q = (1, 0, 0). It has 81% of its kinetic energy on O and 14% on Co. O moves furthest. So the crystal would distort at 0 K, unless zero-point motion prevents it. Heat can make such a structure stable, which harmonic phonons can't show.", "The sums over the modes don't count as values, since they need every mode to be real. With every imaginary mode, which is 0.6% of all, taken as a real one of the same size, the sums over the zone give a mean frequency of 296 cm⁻¹, a zero-point energy of 55.1 meV per atom, and at 298 K an entropy of 24.2 and a heat capacity of 20.5 J/(K·mol of atoms). The lowest gap in the spectrum runs from 454 to 498 cm⁻¹.", "The forces are those of its calculated antiferromagnetic order at 0 K.", "Its d or f orbitals are ordered, and how its modes split depends on which of their states the search found.", "The remaining notes are on the crystal's structure and ground state.", "The crystal's relaxation began in space group P-3m1 with 15 atoms in the primitive cell, and didn't keep that symmetry."]}, "run_times": {"this_property": ["Our DFT code, r²SCAN+U single point, 213 runs (spin-polarised): from 34 s (30 atoms, 144 k-points) to 11 min (60 atoms, 72 k-points) on 16 vCPUs, summing to 9.5 h.", "Our DFT code, PBEsol+U single point, 2 runs (30 atoms, 24 k-points, spin-polarised): 39 to 47 s each on 4 vCPUs (Intel Xeon).", "Our DFT code, PBEsol+U single point, 2 runs (30 atoms, spin-polarised): 60 s (128 k-points) and 72 s (120 k-points) on 16 vCPUs (Intel Xeon).", "Our DFT code, PBEsol+U search for the lowest filling of the orbitals (30 atoms, 8 k-points, spin-polarised, light settings): 1.8 min on 4 vCPUs (Intel Xeon).", "Our DFT code, PBEsol+U relaxation (30 atoms, 60 k-points, spin-polarised, 8 steps): 58 s on 16 vCPUs (Intel Xeon).", "Our DFT code, PBEsol+U single point with band energies, 2 runs (30 atoms, 120 k-points, spin-polarised): 24 s (bands at 13 k-points) and 2.4 min (bands at 122 k-points) on 16 vCPUs (Intel Xeon).", "Our DFT code, PBEsol+U DFPT permittivity and Born charges with their ground state (30 atoms, 120 k-points, 180-point k-mesh for the density and further k-points of its own for the field's response, spin-polarised): 9.2 min on 32 vCPUs (Intel Xeon).", "phonopy, phonon spectrum and thermal properties from given force constants (15 atoms): 5 s on 4 vCPUs (AMD EPYC).", "phonopy, phonon density of states from given force constants (15 atoms): 3 s on 4 vCPUs (AMD EPYC).", "phonopy, phonon dispersion from given force constants (15 atoms): 2 s on 4 vCPUs (AMD EPYC).", "Together these used 158 vCPU-hours."]}}